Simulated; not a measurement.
{"material": "Pb on InAlP₂(001)", "family": "semiconductors under one contact", "design": {"semiconductor": "InAlP2", "face": "(001)", "contact": "Pb"}, "name": "Pb on InAlP₂(001)", "semiconductor": "InAlP2", "semiconductor_face": "(001)", "contact": "Pb", "contact_structure": "fcc", "contact_space_group": "Fm-3m", "spin": "none, so any magnetic order is left out", "terminating_element": null, "segregated_element": null, "method": "Periodic cells of alternating semiconductor and contact, each with two interfaces and its own orientation of the contact, which takes the strain. The learned potential PET-MAD chose each cell's endings and arrangement. Our DFT code then relaxed all but the semiconductor's middle in r²SCAN (PAW, 480 eV). A barrier joins r²SCAN's Fermi level to the bulk's HSE06 band edges through the electrostatic potential in that middle, with spin–orbit coupling in the valence edge. It and the interface energy are means of the cell's two interfaces. The interface energy is against the bulk semiconductor and the strained contact, whose strain energy is the learned potential's, at the chemical potentials given, which are in the middle of any range that is left free, and against the pure element for any added atoms. That with no reservoir has each cell at the potentials that favour it least, of those that the two crystals allow with the difference between the two mixed elements held as given. A relaxation has settled once its forces are under 0.12 eV/Å and the next step promises under 0.03 eV, or once they are under 0.35 eV/Å and two steps have gained under 0.03 eV.", "check_against_measurements": {"summary": "The calculated electron barriers were compared with 84 published values, for cleanly laid metals and a few silicides on 16 semiconductors, and their difference between two semiconductors under one contact was 0.42 eV off (root mean square), or 0.38 eV without two partly finished cases. Diamond, SiC, GaN and ZnO were then set aside, as their barriers had been 0.6 to 1.2 eV off in separate checks of changing the contact, and on the other eleven it was 0.30 eV off, against 0.58 eV for predicting none, with barriers that were 0.16 eV too low on average, and nearly 0.4 eV on ZnS, ZnTe and CdTe. The difference between two contacts on one III–V crystal was worse than predicting none, and so was that between two nitrides or other such compounds on Si or Ge. On Ge, counting a later comparison, six of the seven contacts that were calculated under 0.35 eV measure 0.49 to 0.60. The ordered alloys, InAs, GaSb, AlSb, AlP, BP, BAs, BeTe, CdSe, the polar faces of CdS, compound contacts on any of these but Si and Ge, hole barriers, interface energies and the effect of changing the face are unchecked.", "properties": {"electron barrier": {"bar": "missed, with an error in a change of 0.42 eV, against a bar of 0.40 and 1.50 for predicting no change, once two partly finished cases are counted", "least_change_taken_as_resolved": "0.45 eV"}}, "failed": {"a barrier's change between two contacts on one III–V crystal": "an error in a change of 0.22 eV, against a bar of 0.40 and 0.17 for predicting no change", "a barrier's change between two nitrides or other such compounds on Si or Ge": "an error in a change of 0.36 eV, against a bar of 0.40 and 0.26 for predicting no change"}}, "notes": ["with one cell, the barrier is that of the arrangement found, and another search could give a different one", "every interface is clean and at 0 K; the search lets the outer 3 to 4 Å of each crystal mix, which for a reactive metal can take up most or all of the contact, as that may be only 11 Å thick", "the search is short and can miss the lowest arrangement, and the barriers have no image lowering or band bending", "the k-mesh is shifted to leave out the zone's centre, so states at a band's very edge aren't sampled; a negative barrier means that the Fermi level lies in the band, and its size is rough", "VASP supplied the band edges' small steps from the k-mesh to the true extrema, and the spin–orbit shift", "the two mixed elements' chemical potentials differ as the energies of formation of InP and AlP do, or as nearly as the contact allows", "InAlP₂ is an ordered crystal, which stands for the alloy with equal parts"], "caution": "Some of these results are doubtful; see the notes after them.", "electron_barrier_eV": 1.53, "hole_barrier_eV": 0.71, "hse06_band_gap_eV": 2.23, "interface_energy_J_per_m2": 0.6, "interface_energy_with_no_reservoir_J_per_m2": 0.78, "values_are": "means over the cells", "cells_without_a_result": 0, "barrier_standard_error_eV": 0.14, "barrier_standard_error_is": "from the 0.14 eV by which such a contact's cells usually scatter", "chemical_potentials_against_the_elements_eV": {"In": -0.36, "Al": -1.1, "P": -0.36, "Pb": 0.0}, "cells": [{"contact_face": "(100)", "contact_strains_percent": [1.6, 1.6], "area_angstrom2": 64.4, "formula": "Al16In16P36Pb30", "electron_barrier_eV": 1.53, "hole_barrier_eV": 0.71, "interface_energy_J_per_m2": 0.6, "k_mesh": [4, 4, 1], "largest_force_eV_per_angstrom": 0.063, "relaxation_settled": true, "thickest_mixed_layer_angstrom": 0.0, "contact_atoms": 30, "contact_atoms_over_3.6_angstrom_from_the_semiconductors": 22, "structure_from_the_learned_potential": {"lattice_angstrom": [[8.024, 0.0, 0.0], [0.0, 8.024, 0.0], [-2.025, -2.038, 40.414]], "species": ["Pb", "Pb", "Pb", "Pb", "Pb", "Pb", "Pb", "Pb", "Pb", "Pb", "P", "P", "P", "P", "In", "In", "In", "In", "P", "P", "P", "P", "Al", "Al", "Al", "Al", "P", "P", "P", "P", "In", "In", "In", "In", "P", "P", "P", "P", "Al", "Al", "Al", "Al", "P", "P", "P", "P", "In", "In", "In", "In", "P", "P", "P", "P", "Al", "Al", "Al", "Al", "P", "P", "P", "P", "In", "In", "In", "In", "P", "P", "P", "P", "Al", "Al", "Al", "Al", "P", "P", "P", "P", "Pb", "Pb", "Pb", "Pb", "Pb", "Pb", "Pb", "Pb", "Pb", "Pb", "Pb", "Pb", "Pb", "Pb", "Pb", "Pb", "Pb", "Pb", "Pb", "Pb"], "cartesian_positions_angstrom": [[2.02, 6.041, -16.606], [6.821, 4.48, -16.619], [5.233, 7.598, -16.619], [3.523, 2.857, -16.526], [0.5, 1.215, -16.527], [6.024, 2.023, -14.461], [8.019, 7.611, -13.171], [4.032, 4.454, -13.169], [4.044, 7.68, -13.147], [8.007, 4.385, -13.144], [2.001, 8.01, -11.423], [2.024, 4.038, -11.427], [6.039, 7.96, -11.377], [6.009, 4.092, -11.378], [2.006, 2.014, -9.902], [6.019, 2.015, -9.919], [2.006, 6.023, -9.841], [6.017, 6.025, -9.757], [-0.002, 2.015, -8.323], [4.017, 2.011, -8.324], [0.024, 6.023, -8.247], [3.99, 6.024, -8.247], [4.012, 0.022, -6.992], [0.007, 0.023, -6.993], [0.006, 4.003, -6.99], [4.011, 4.001, -6.992], [6.021, 0.005, -5.695], [6.021, 4.007, -5.694], [2.009, 0.009, -5.69], [2.009, 4.004, -5.689], [6.018, 6.018, -4.14], [6.018, 2.006, -4.14], [2.006, 6.018, -4.14], [2.006, 2.006, -4.14], [0.0, 6.018, -2.588], [0.0, 2.006, -2.588], [4.012, 6.018, -2.588], [4.012, 2.006, -2.588], [0.0, 0.0, -1.294], [8.024, 4.012, -1.294], [4.012, 8.024, -1.294], [4.012, 4.012, -1.294], [6.018, 0.0, 0.0], [6.018, 4.012, 0.0], [2.006, 0.0, 0.0], [2.006, 4.012, 0.0], [6.018, 6.018, 1.552], [6.018, 2.006, 1.552], [2.006, 6.018, 1.552], [2.006, 2.006, 1.552], [0.0, 6.018, 3.104], [0.0, 2.006, 3.104], [4.012, 6.018, 3.104], [4.012, 2.006, 3.104], [0.0, 0.0, 4.398], [8.024, 4.012, 4.398], [4.012, 8.024, 4.398], [4.012, 4.012, 4.398], [6.024, -0.005, 5.686], [6.022, 4.004, 5.692], [2.0, -0.008, 5.687], [2.002, 4.007, 5.694], [1.989, 1.995, 7.253], [6.029, 6.016, 7.252], [1.986, 6.016, 7.258], [6.031, 1.995, 7.256], [4.009, 1.981, 8.774], [4.011, 6.02, 8.774], [0.001, 1.994, 8.838], [8.016, 6.008, 8.838], [4.011, 4.0, 10.042], [4.011, 8.012, 10.098], [8.022, 4.0, 10.16], [8.023, 8.012, 10.161], [2.059, 4.004, 11.38], [5.961, 3.981, 11.382], [2.026, 7.997, 11.423], [5.997, -0.003, 11.424], [2.426, 5.988, 13.192], [2.355, 2.009, 13.175], [5.651, 5.978, 13.17], [5.58, 1.998, 13.197], [8.014, 4.014, 14.504], [7.189, 1.504, 16.552], [0.823, 6.513, 16.56], [5.558, 4.799, 16.655], [3.999, -0.017, 16.638], [2.438, 3.207, 16.658], [3.105, 5.652, 18.931], [8.012, 4.008, 18.868], [4.898, 2.342, 18.921], [1.622, 0.86, 18.935], [6.384, 7.147, 18.929], [0.857, 6.389, 21.521], [5.66, 4.905, 21.522], [2.346, 3.113, 21.519], [7.146, 1.628, 21.512], [3.998, -0.004, 21.581]]}, "structure_relaxed_in_r2scan": {"lattice_angstrom": [[8.024, 0.0, 0.0], [0.0, 8.024, 0.0], [-2.024, -2.035, 40.319]], "species": ["Pb", "Pb", "Pb", "Pb", "Pb", "Pb", "Pb", "Pb", "Pb", "Pb", "P", "P", "P", "P", "In", "In", "In", "In", "P", "P", "P", "P", "Al", "Al", "Al", "Al", "P", "P", "P", "P", "In", "In", "In", "In", "P", "P", "P", "P", "Al", "Al", "Al", "Al", "P", "P", "P", "P", "In", "In", "In", "In", "P", "P", "P", "P", "Al", "Al", "Al", "Al", "P", "P", "P", "P", "In", "In", "In", "In", "P", "P", "P", "P", "Al", "Al", "Al", "Al", "P", "P", "P", "P", "Pb", "Pb", "Pb", "Pb", "Pb", "Pb", "Pb", "Pb", "Pb", "Pb", "Pb", "Pb", "Pb", "Pb", "Pb", "Pb", "Pb", "Pb", "Pb", "Pb"], "cartesian_positions_angstrom": [[2.018, 6.043, -16.57], [6.737, 4.49, -16.693], [5.311, 7.585, -16.696], [3.544, 2.91, -16.656], [0.482, 1.152, -16.657], [6.024, 2.019, -14.416], [7.99, 7.662, -13.166], [4.053, 4.394, -13.165], [4.013, 7.71, -13.146], [8.032, 4.345, -13.145], [1.982, 8.038, -11.426], [2.038, 4.007, -11.426], [6.011, 7.957, -11.368], [6.033, 4.088, -11.368], [2.008, 2.01, -9.871], [6.019, 2.011, -9.908], [2.008, 6.022, -9.881], [6.02, 6.022, -9.751], [-0.006, 2.01, -8.321], [4.021, 2.008, -8.321], [0.036, 6.02, -8.27], [3.98, 6.021, -8.269], [4.01, 0.013, -6.994], [0.008, 0.014, -6.995], [0.006, 4.004, -6.994], [4.007, 4.004, -6.994], [6.021, 0.002, -5.697], [6.018, 4.011, -5.697], [2.008, 0.008, -5.689], [2.006, 4.005, -5.689], [6.018, 6.018, -4.14], [6.018, 2.006, -4.14], [2.006, 6.018, -4.14], [2.006, 2.006, -4.14], [0.0, 6.018, -2.588], [0.0, 2.006, -2.588], [4.012, 6.018, -2.588], [4.012, 2.006, -2.588], [0.0, 0.0, -1.294], [8.024, 4.012, -1.294], [4.012, 8.024, -1.294], [4.012, 4.012, -1.294], [6.018, 0.0, 0.0], [6.018, 4.012, 0.0], [2.006, 0.0, 0.0], [2.006, 4.012, 0.0], [6.018, 6.018, 1.552], [6.018, 2.006, 1.552], [2.006, 6.018, 1.552], [2.006, 2.006, 1.552], [0.0, 6.018, 3.104], [0.0, 2.006, 3.104], [4.012, 6.018, 3.104], [4.012, 2.006, 3.104], [0.0, 0.0, 4.398], [8.024, 4.012, 4.398], [4.012, 8.024, 4.398], [4.012, 4.012, 4.398], [6.023, -0.004, 5.697], [6.02, 4.007, 5.705], [2.0, -0.002, 5.697], [2.002, 4.01, 5.705], [1.99, 1.999, 7.254], [6.03, 6.017, 7.253], [1.991, 6.021, 7.255], [6.03, 1.995, 7.255], [4.009, 1.978, 8.784], [4.011, 6.031, 8.783], [-0.002, 1.997, 8.838], [8.022, 6.012, 8.837], [4.009, 4.004, 10.033], [4.01, 8.016, 10.119], [8.021, 4.005, 10.146], [8.022, 8.016, 10.148], [2.058, 3.996, 11.378], [5.961, 4.01, 11.378], [2.007, 7.996, 11.441], [6.012, 0.01, 11.44], [2.374, 5.973, 13.198], [2.338, 2.002, 13.182], [5.681, 6.002, 13.182], [5.642, 2.03, 13.197], [8.021, 3.991, 14.472], [7.14, 1.526, 16.718], [0.872, 6.486, 16.712], [5.554, 4.722, 16.754], [4.0, -0.011, 16.63], [2.449, 3.284, 16.757], [3.157, 5.689, 18.961], [8.014, 4.007, 18.921], [4.846, 2.312, 18.957], [1.639, 0.848, 18.906], [6.367, 7.155, 18.904], [0.852, 6.372, 21.487], [5.692, 4.846, 21.424], [2.312, 3.162, 21.42], [7.15, 1.647, 21.487], [4.001, -0.008, 21.464]]}}], "notes_on_the_results": {"notes": ["in cell 1 the two interfaces together are rich in the semiconductor's anions, as the search could choose among a face's endings and add atoms; a real contact with fewer to draw on could have another barrier", "the search could add or remove atoms at the chemical potentials given, as if from a reservoir, and the interface energy includes what that gained; had the two crystals been their only source, with pure elements left over or the alloy's proportions shifted, the same cells would give 0.78 J/m², or less if those elements reacted in turn", "along (001) this ordered alloy is a stack of pure planes, and the search tried only three of each face's four endings, so which parent compound's layer meets the contact, and a surplus of up to a plane, may come from that limit or from only a slight preference"]}, "run_times": ["structure search with the learned potential PET-MAD (98 atoms): 480 s on 16 vCPUs (AMD EPYC).", "r²SCAN relaxation in our DFT code (98 atoms): 261 s on 16 vCPUs (Intel Xeon).", "r²SCAN single point in our DFT code (98 atoms): 798 s on 16 vCPUs (Intel Xeon)."]}